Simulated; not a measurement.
{"material": "amorphous Ge₂₆Te₇₄", "nominal_atomic_percent": {"Ge": 26.0, "Te": 74.0}, "how_its_cells_were_made": "A learned potential (a NEP) cooled 6 melts of about 100 atoms (starting temperature 1200 K) at 0.7 K/ps, under 0.3 GPa, and another, PET-MAD, annealed them. VASP, in r²SCAN+rVV10 without spin, then relaxed each glass's atoms and volume at 0 K. The melts were cooled under a load, which was chosen to bring six trial glasses near their measured densities. So fast a quench leaves more disorder than a real glass has, and the composition may really crystallise or unmix.", "cell": "Number 1 of 6. One cell's values scatter about the glass's.", "atoms_in_the_cell": {"Ge": 26, "Te": 74}, "structure": {"method": "A learned potential's quench, last relaxed in r²SCAN+rVV10 by our DFT code.", "cubic_cell_side_angstrom": 15.136, "positions_angstrom": {"Ge": [[12.72, 5.09, 10.97], [3.47, 0.62, 12.51], [9.91, 2.24, 4.66], [2.89, 5.48, 7.6], [8.87, 10.13, 6.97], [0.67, 3.53, 13.81], [10.94, 8.25, 1.38], [2.95, 15.13, 14.9], [11.08, 13.03, 9.76], [14.85, 1.13, 11.44], [4.12, 6.34, 2.39], [13.28, 5.81, 3.22], [8.46, 10.96, 2.76], [3.12, 1.86, 7.0], [3.29, 12.46, 14.52], [12.76, 14.0, 12.9], [2.7, 2.59, 2.91], [3.94, 13.22, 8.03], [2.93, 14.46, 4.28], [13.43, 6.25, 14.37], [14.77, 9.23, 2.08], [5.47, 7.69, 5.76], [9.5, 14.77, 2.07], [4.31, 8.13, 10.11], [5.81, 13.41, 11.52], [10.07, 12.56, 14.24]], "Te": [[4.79, 5.15, 5.79], [6.37, 5.14, 14.8], [0.3, 9.39, 10.08], [15.04, 6.05, 10.23], [11.42, 4.67, 8.68], [8.75, 2.8, 0.08], [13.12, 8.94, 15.11], [0.39, 15.05, 0.38], [12.32, 9.41, 7.82], [8.07, 12.7, 4.75], [8.5, 12.96, 10.4], [9.39, 3.25, 12.47], [10.81, 13.69, 3.99], [5.41, 11.8, 5.78], [5.97, 14.9, 7.57], [3.84, 6.73, 14.98], [13.85, 8.13, 4.27], [5.4, 11.41, 13.3], [10.89, 0.84, 0.18], [4.94, 1.95, 8.87], [12.34, 13.0, 0.32], [9.36, 4.63, 5.55], [6.03, 0.67, 12.8], [0.81, 0.82, 3.28], [14.68, 11.8, 2.75], [12.12, 2.33, 3.21], [4.51, 1.8, 4.69], [0.71, 6.16, 12.98], [4.08, 11.88, 1.86], [3.95, 5.56, 9.98], [0.32, 13.68, 12.86], [6.96, 9.0, 1.85], [9.32, 14.53, 12.59], [1.66, 7.6, 6.86], [10.13, 0.47, 6.6], [13.29, 4.01, 5.08], [6.54, 10.82, 8.19], [13.23, 3.09, 12.67], [2.04, 2.66, 11.53], [11.45, 12.22, 7.36], [4.14, 8.65, 3.7], [1.98, 5.11, 3.61], [1.21, 3.54, 7.47], [2.0, 8.94, 0.98], [10.28, 10.33, 12.94], [4.01, 9.1, 7.59], [6.36, 5.05, 2.52], [10.86, 10.05, 3.26], [0.02, 5.14, 1.47], [11.67, 6.95, 12.46], [4.67, 14.61, 1.77], [3.22, 13.76, 10.8], [9.9, 9.03, 9.23], [13.31, 6.48, 7.59], [11.74, 0.46, 10.2], [8.19, 6.45, 10.15], [14.66, 11.59, 6.42], [8.07, 12.84, 0.82], [1.69, 11.63, 4.46], [12.49, 11.6, 11.52], [6.97, 4.27, 11.6], [3.69, 2.68, 0.54], [14.12, 0.9, 8.9], [1.01, 11.12, 14.07], [7.39, 3.54, 7.2], [1.89, 14.71, 6.97], [7.98, 7.89, 5.66], [0.45, 11.98, 8.96], [9.18, 2.07, 8.76], [7.95, 1.49, 3.01], [6.69, 8.53, 11.18], [8.82, 8.46, 14.96], [2.65, 9.6, 11.55], [11.01, 5.7, 1.91]]}}, "density": {"method": "The volume that VASP's r²SCAN+rVV10 gave after the learned potential's quench.", "known_error": "It was about 4% under the measured density in 32 chalcogenide glasses and films.", "g_per_cm3": 5.43}, "thermal_conductivity": {"method": "Calculated by the harmonic theory of Allen and Feldman, in r²SCAN+rVV10 without spin, by our plane-wave PAW DFT code. That relaxed the cell's atoms again at its volume, to 0.003 eV/Å, and found its force constants by perturbation theory, at 300 eV and Γ. They were interpolated to 4×4×4 wavevectors. The long-ranged forces of the Born charges are left out in this cell, where the filled and empty levels at that k-point, which may be a defect's, lie within 0.5 eV, and the levels there are smeared by 0.05 eV. A mode's diffusivity sums its couplings to the others by the heat flux, and we gave that sum's delta function a Gaussian's standard deviation of 0.27 meV, which is four spacings of the lower half of the modes. The modes have Bose–Einstein statistics, and the structure is frozen at every temperature. Anharmonicity, the long free paths of sound waves, any electrons' heat and a film's interfaces are left out.", "known_error": "It usually reads low, and it failed its check on changes. For about 35 chalcogenide glasses and films at room temperature, it gave a median of about 0.75 of the measured value, and 0.6 to 1.15 for eight in ten. Most bulk selenides read about 0.7, as did Ge₂Sb₂Te₅, the best-measured film, while one laboratory's films and two Te-rich glasses mostly read high. It followed the changes among bulk Ge–Ga–Se glasses, but among like tellurides it did worse than assuming none. Other temperatures are unchecked, and many such glasses soften or crystallise below 600 K.", "at_300_k_w_per_m_k": 0.121, "along_x_y_and_z_at_300_k_w_per_m_k": [0.106, 0.133, 0.125], "by_temperature_w_per_m_k": {"100 K": 0.115, "150 K": 0.119, "200 K": 0.12, "250 K": 0.121, "300 K": 0.121, "400 K": 0.122, "500 K": 0.122, "600 K": 0.122}}, "run_times": ["r²SCAN+rVV10 relaxation, perturbation theory and Allen–Feldman sums in our DFT code (100 atoms): 3,237 s on 16 vCPUs (AMD EPYC)."]}